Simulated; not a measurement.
{"formula": "MgPd12Al3", "space_group": "P4/mmm", "property": "electric field gradients and quadrupole couplings", "method": {"name": "r²SCAN", "program": "our DFT code", "known_error": "In our tests on 74 crystals, 83 quadrupole couplings of various elements lay typically 10% from the measured ones, and within 25% four times in five, though small ones can be far off."}, "notes": ["The gradients are for atoms at rest. Vzz is the tensor's principal value of largest size. A coupling is the size of eQVzz/h, for the isotope's tabulated quadrupole moment Q (Stone, IAEA, INDC(NDS)-0833, 2021). A site's number counts its element's sites in the structure's order."], "caution": "Some of these results are doubtful; see the notes after them.", "values": {"sites": {"Mg": {"Vzz_1e21_V_per_m2": 0.19, "asymmetry": 0.0, "isotope": "25Mg", "quadrupole_coupling_size_MHz": 0.916, "highest_NQR_line_MHz": 0.275}, "Pd1": {"Vzz_1e21_V_per_m2": -3.7, "asymmetry": 0.0, "isotope": "105Pd", "quadrupole_coupling_size_MHz": 59.1, "highest_NQR_line_MHz": 17.7}, "Pd2": {"Vzz_1e21_V_per_m2": -3.85, "asymmetry": 0.0, "isotope": "105Pd", "quadrupole_coupling_size_MHz": 61.5, "highest_NQR_line_MHz": 18.5}, "Pd3": {"Vzz_1e21_V_per_m2": -3.15, "asymmetry": 0.0, "isotope": "105Pd", "quadrupole_coupling_size_MHz": 50.3, "highest_NQR_line_MHz": 15.1}, "Pd4": {"Vzz_1e21_V_per_m2": -3.48, "asymmetry": 0.05, "isotope": "105Pd", "quadrupole_coupling_size_MHz": 55.6, "highest_NQR_line_MHz": 16.7}, "Pd5": {"Vzz_1e21_V_per_m2": -4.3, "asymmetry": 0.16, "isotope": "105Pd", "quadrupole_coupling_size_MHz": 68.6, "highest_NQR_line_MHz": 20.5}, "Al1": {"Vzz_1e21_V_per_m2": -0.03}, "Al2": {"Vzz_1e21_V_per_m2": -0.16, "asymmetry": 0.0, "Vzz_axis": "along c", "isotope": "27Al", "quadrupole_coupling_size_MHz": 0.568, "highest_NQR_line_MHz": 0.17}}}, "structure": {"cell": {"a": 3.897, "c": 15.465}, "sites": [["Mg", "1a", 0, 0, 0], ["Pd", "1c", 0.5, 0.5, 0], ["Pd", "1d", 0.5, 0.5, 0.5], ["Pd", "2h", 0.5, 0.5, 0.2529], ["Pd", "4i", 0, 0.5, 0.1302], ["Pd", "4i", 0, 0.5, 0.3762], ["Al", "1b", 0, 0, 0.5], ["Al", "2g", 0, 0, 0.2515]], "relaxed_in": "r²SCAN", "starting_structure": "a calculated one from the Alexandria database"}, "ground_state": {"method": "r²SCAN", "program": "our DFT code", "energy_above_hull_meV_per_atom": 40, "magnetic_order": "none"}, "notes_on_the_results": {"notes": ["By Löwdin's projections, Al1's p orbital along the axis of Vzz holds 0.68 electrons, and the two across it 0.68 each on average; Al2's p orbital along the axis of Vzz holds 0.71 electrons, and the two across it 0.68 each on average. These counts move charge from anions to cations, so they compare only between sites with like neighbours, and to about 0.03 electron. In our tests an imbalance of under 0.2 electron followed the gradient poorly.", "The gradient at Pd1, Pd2, Pd3, Pd4 and Pd5 is what is left of large parts that cancel. In our repeats of gradients over 0.3 × 10²¹ V/m² that passed our other checks, our DFT code's and VASP's sizes differed by over a quarter at 3 of 36 sites of Pd and 12 of 55 of Pt.", "At Mg, Pd1, Pd2, Pd3, Pd4 and Pd5, a coarser mesh of k-points may change the gradient by up to a quarter, or by 0.04 × 10²¹ V/m² where it is small.", "At Al1 the asymmetry comes out as 0.00, with Vzz along c, and 27Al's coupling and highest NQR line as 0.11 and 0.033 MHz. Only Vzz is given as a value, and it shows only that the gradient is near zero, since in a metal so small a one may be mostly the k-mesh's noise."]}, "run_times": {"this_property": ["Our DFT code, r²SCAN single point with electric field gradients (16 atoms, 768 k-points): 23 s on 16 vCPUs (Intel Xeon).", "Our DFT code, r²SCAN single point with electric field gradients (16 atoms, 392 k-points): 29 s on 4 vCPUs (Intel Xeon).", "Our DFT code, r²SCAN single point (16 atoms, 864 k-points): 24 s on 16 vCPUs (Intel Xeon).", "Together these used 14 vCPU-minutes."]}}